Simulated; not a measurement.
{"formula": "NaSmS2", "space_group": "R-3m", "property": "refractive index and optical absorption", "method": {"name": "r²SCAN by independent particles, moved to HSE06's gap, without excitons, local fields, phonons or spin–orbit coupling", "program": "our DFT code"}, "notes": ["The 4f electrons of Sm are held in the core, so every transition from or to them is missing, and the real crystal can absorb light below these onsets.", "The onsets share the error of HSE06's gap. In our tests on six semiconductors with 4f electrons in the core, HSE06's gap was narrower than the measured one, mostly an edge of absorption, by 0.35 eV on average and by up to 0.6.", "Coordinates of k are in the reciprocal axes of the conventional cell.", "The remaining notes are on the crystal's structure and ground state.", "Sm is calculated as trivalent, with its 4f electrons held in the core, so their moment and levels are left out. Its PAW file is pslibrary's, regenerated with an added f projector that was set by agreement with VASP.", "The gap in r²SCAN is usually too narrow, but the 4f levels that are left out, above all Pr's and Tb's, can really lie inside a wide gap, and make the real one narrower still."], "caution": "The crystal's structure or ground state is in some doubt; see the notes after the results.", "structure": {"cell": {"a": 4.063, "c": 19.901}, "sites": [["Na", "3a", 0, 0, 0], ["Sm", "3b", 0, 0, 0.5], ["S", "6c", 0, 0, 0.2443]], "relaxed_in": "r²SCAN", "starting_structure": "a calculated one from the Materials Project"}, "values": {"refractive_index_at_long_wavelengths": 2.23, "electronic_permittivity": 4.96, "refractive_index_at_589_nm": 2.34, "refractive_index_at_589_nm_by_polarisation": {"across c": 2.39, "along c": 2.24}, "birefringence_at_long_wavelengths": 0.119, "birefringence_at_589_nm": 0.147, "abbe_number": 14, "onset_of_direct_absorption_at_1_per_μm_eV": 3.85, "onset_above_band_gap_eV": 0.74, "onset_of_direct_absorption_at_10_per_μm_eV": 3.89, "direct_absorption_at_589_nm_per_μm": 0, "efficiency_of_an_ideal_solar_cell_0.5_μm_thick_by_direct_absorption_percent": 0.1}, "ground_state": {"method": "r²SCAN", "program": "our DFT code", "energy_above_hull_meV_per_atom": 0, "magnetic_order_without_4f_moments": "none"}, "notes_on_the_results": {"notes": ["Every transition is moved up by 0.60 eV, which makes the least direct gap 3.85 eV, as in HSE06. The band gap in HSE06 is 3.11 eV, and without phonons nothing is absorbed between the two.", "The transition across r²SCAN's least direct gap, at the zone-boundary point k = (0, 0.5, 1), is allowed: its Kane energy 2|p|²/m is 3.95 eV, as a mean over polarisations (4.2 across c and 3.5 along c). That is summed over the 2 transitions within about 0.03 eV of the lowest.", "Up to 11 eV, the mean ε₂, smoothed, has peaks of 8.3 at 4.5 eV and 9.9 at 7.1 eV.", "Sunlight (AM1.5G) offers 1.3 mA/cm² above the band gap of 3.11 eV, of which a film 500 nm thick on a mirror, with no reflection at its front, absorbs 0.1 by direct transitions. With only the radiative loss of a perfect absorber with that gap, a film's efficiency would be 0.1%. With so indirect a gap a real film also absorbs with a phonon's help, as silicon does, and could be far more efficient.", "The remaining notes are on the crystal's structure and ground state.", "Learned potentials relaxed some other structures of this formula and put them higher, and DFT didn't calculate them, so one may still be lower."], "on_the_method": {"known_error": "We have no test with 4f electrons held in the core, and in our tests on 54 other crystals with direct gaps over 1.2 eV, it missed the refractive index measured below the gap by 3% on average."}}, "run_times": {"this_property": ["Our DFT code, HSE06 single point with band energies (4 atoms, 108 k-points, bands at 2 k-points): 19 s on 16 vCPUs (AMD EPYC).", "Our DFT code, r²SCAN single point with independent-particle optics, 2 runs (4 atoms, 196 k-points): 6 s (1 k-point for the optics, 14 empty bands) and 33 s (24 empty bands) on 4 vCPUs (AMD EPYC).", "Together these used 7.7 vCPU-minutes."]}}